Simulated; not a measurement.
{"formula": "Ta3Mo3B4", "space_group": "Amm2", "property": "plasma frequency and Fermi velocity", "method": {"name": "r²SCAN", "program": "The DFT code and BoltzTraP2 26.3.1", "known_error": "In our tests on 28 metals, its plasma frequencies missed the measured ones by 13% in the median and were mostly too high, most of all in the magnets Fe and FeSn, at 1.7 and 2.6 times the measured."}, "notes": ["BoltzTraP2 interpolated the bands from 1856 irreducible k-points. The sums over the Fermi surface are at 300 K, without spin–orbit coupling. The plasma frequency is Drude's, unscreened. All electrons are taken to have one mean free path λ, which isn't calculated. Correlations that make electrons heavier are left out."], "values": {"plasma_frequency_eV": 4.24, "rms_fermi_velocity_1e5_m_per_s": 4.88, "resistivity_times_mean_free_path_1e-16_ohm_m2": 14.0, "lowest_plasma_frequency_eV": 3.94, "highest_plasma_frequency_eV": 4.49, "resistivity_times_mean_free_path_along_best_axis_1e-16_ohm_m2": 12.6, "resistivity_times_mean_free_path_along_worst_axis_1e-16_ohm_m2": 15.8}, "structure": {"cell": {"a": 3.247, "b": 8.608, "c": 8.537}, "sites": [["Ta", "2a", 0, 0, 0], ["Ta", "4d", 0, 0.178, 0.3243], ["Mo", "2a", 0, 0, 0.6479], ["Mo", "4e", 0.5, 0.2488, 0.5746], ["B", "2b", 0.5, 0, 0.2132], ["B", "2b", 0.5, 0, 0.4357], ["B", "4e", 0.5, 0.1091, 0.8221]], "relaxed_in": "r²SCAN", "starting_structure": "a calculated one from the Alexandria database"}, "ground_state": {"method": "r²SCAN", "program": "dft", "energy_above_hull_meV_per_atom": 14, "magnetic_order": "none"}, "notes_on_the_results": {"notes": ["The plasma frequency is 4.49 eV along c, 4.27 along b and 3.94 along a, with a root mean square of 4.24. On their own k-mesh, these sums have 0.34 states per eV and atom at the Fermi level.", "The resistivity times λ is 12.6 × 10⁻¹⁶ Ω m² along c, 14.1 along b and 15.8 along a, with a harmonic mean of 14.0."]}, "run_times": {"this_property": ["r²SCAN single point with band energies (10 atoms, 384 k-points, bands at 118 k-points): 26 s on 4 vCPUs (AMD EPYC).", "r²SCAN single point with band energies, 7 runs (10 atoms, 384 k-points): from 10 s (bands at 283 k-points) to 20 s (bands at 928 k-points) on 16 vCPUs, summing to 1.7 min.", "BoltzTraP2, band interpolation and Boltzmann transport, 4 runs (10 atoms, 6 bands): from 4 s (118 irreducible k-points) to 21 s (1,856 irreducible k-points) on 4 vCPUs (AMD EPYC), summing to 36 s.", "Together these used 32 vCPU-minutes."]}}